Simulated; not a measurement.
{"formula": "Mn3FeTe6", "space_group": "R3", "property": "orbital make-up of the electronic states", "method": {"name": "r²SCAN, with Löwdin's projections of the states", "program": "our DFT code", "known_error": "In our tests on 61 crystals, our DFT code and VASP agreed within 0.05 eV on a centre and 1 point on a share nine times in ten, but another choice of orbitals often changes a share by 10 to 60% of itself, and typically moves a centre by 0.1 eV, or by 0.3 for an early metal's d and 0.7 for a metal's p."}, "notes": ["Our DFT code projects the states on free atoms' orbitals, made orthogonal by Löwdin's method, and our own script averages over energy, so counts and shares are approximate.", "A shell's centre is the mean energy of the middle 80% of its filled states, over all its element's atoms, and its marks are the means around their 10% and 90% points. Its count includes its share of the bonds, so a formally empty shell has one too.", "Energies are from the Fermi level, and states are counted down to −12 eV, or −17 for Te 5s and Te 5p. A shell may have gaps between its marks, so its centre is a mean and needn't be a level. Weight in a distant band can pull a mark far out, and the centre too.", "Densities of states are of both spins, and are converged to about 5%, except beside narrow peaks and in dips. Those at the Fermi level are averaged over about 0.1 eV, so beside a steep edge they take in its tail.", "The rest of the states lies in shells that aren't named, such as most elements' outer s, or in no orbital, as between the atoms. Most metals' empty p shells aren't projected on, so their neighbours' counts and shares take in part of that weight.", "These states are calculated without spin–orbit coupling, which would split Te 5p.", "The remaining notes are on the crystal's structure and ground state.", "r²SCAN can give a metal moments that are too large, or that the real one lacks, and can choose the wrong order."], "structure": {"cell": {"a": 7.021, "c": 18.297}, "sites": [["Mn", "3a", 0, 0, 0], ["Mn", "3a", 0, 0, 0.1818], ["Mn", "3a", 0, 0, 0.5], ["Fe", "3a", 0, 0, 0.681], ["Te", "9b", -0.0156, 0.6524, 0.9246], ["Te", "9b", -0.0125, 0.3336, 0.423]], "relaxed_in": "r²SCAN", "starting_structure": "a calculated one from the Alexandria database"}, "values": {"filled_shells": {"Mn 3d": {"electrons_per_atom": 5.5, "centre_eV": -3.45, "lower_mark_eV": -4.6, "upper_mark_eV": -1.6}, "Fe 3d": {"electrons_per_atom": 6.4, "centre_eV": -3.81, "lower_mark_eV": -5.0, "upper_mark_eV": -0.9}, "Te 5s": {"electrons_per_atom": 1.9, "centre_eV": -11.28, "lower_mark_eV": -12.2, "upper_mark_eV": -8.5}, "Te 5p": {"electrons_per_atom": 4.6, "centre_eV": -2.85, "lower_mark_eV": -5.1, "upper_mark_eV": -0.7}}, "states_at_the_fermi_level_per_eV_per_atom": 0.38, "mean_states_per_eV_per_atom_in_ranges_from_the_fermi_level": {"−1.5 to 0 eV": 0.64, "−0.3 to 0 eV": 0.49, "0 to 0.3 eV": 0.37, "0 to 1.5 eV": 0.61}, "shares_at_the_fermi_level_percent": {"Te 5p": 62, "Fe 3d": 18, "Mn 3d": 13, "Te 5s": 2, "the rest": 5}, "states_at_the_fermi_level_per_eV_per_atom_of_its_element": {"Mn 3d": 0.16, "Fe 3d": 0.69, "Te 5s": 0.011, "Te 5p": 0.4}}, "ground_state": {"method": "r²SCAN", "program": "our DFT code", "energy_above_hull_meV_per_atom": 72, "magnetic_order": "ferrimagnetic"}, "notes_on_the_results": {"notes": ["Within 1.5 eV of the Fermi level the density of states, per eV and atom and averaged over about 0.1 eV, is highest (1.09) at +1.25 eV. Within 1.5 eV of the Fermi level it is lowest (0.37) at +0.10 eV."]}, "run_times": {"this_property": ["Our DFT code, r²SCAN single point with density of states (10 atoms, 6×6×6 k-mesh, 12×12×12 k-mesh for the density of states, spin-polarised): 97 s on 16 vCPUs (AMD EPYC)."]}}